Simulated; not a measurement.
{"formula": "YBiSn2O7", "space_group": "Imma", "property": "spin–orbit splittings at the band edges", "method": {"name": "r²SCAN with spin–orbit coupling", "program": "dft", "known_error": "In our tests on 11 semiconductors with no atom heavier than tellurium, r²SCAN's split-off energies were typically 5% under the measured ones (in Carrier and Wei, arXiv:cond-mat/0403409), while its gaps are usually too narrow, and its spin splittings have had only one test against measurement (Sakano et al., arXiv:1205.3005)."}, "notes": ["The bands, and so the gap, were made self-consistent with spin–orbit coupling, with no atom moved.", "The crystal has an inversion, which with time reversal keeps every level twofold, so no band's spins are split.", "Coordinates of k are in the reciprocal axes of the conventional cell.", "The remaining notes are on the crystal's structure and ground state.", "With spin–orbit coupling a gap in r²SCAN is usually too narrow, so it needn't be nearer the real one than the gap without."], "structure": {"cell": {"a": 7.397, "b": 7.455, "c": 10.526}, "sites": [["Y", "4a", 0, 0, 0], ["Bi", "4c", 0.25, 0.25, 0.25], ["Sn", "4b", 0, 0, 0.5], ["Sn", "4d", 0.25, 0.25, 0.75], ["O", "4e", 0, 0.25, 0.1158], ["O", "4e", 0, 0.25, 0.4172], ["O", "4e", 0, 0.25, 0.8344], ["O", "16j", 0.2123, 0.0432, 0.6226]], "relaxed_in": "r²SCAN", "starting_structure": "a calculated one from the Materials Project"}, "values": {"r²SCAN_gap_without_the_coupling_eV": 3.49, "r²SCAN_gap_with_the_coupling_eV": 2.99, "valence_top_at": "zone-boundary point k = (0, 0, 1)", "conduction_bottom_at": "zone-boundary point k = (0, 0, 1)", "valence_spin_splitting_meV": 0, "valence_spin_splitting_coefficient_α_eV_Å": 0, "conduction_spin_splitting_meV": 0, "conduction_spin_splitting_coefficient_α_eV_Å": 0}, "ground_state": {"method": "r²SCAN", "program": "dft", "energy_above_hull_meV_per_atom": 9, "magnetic_order": "none"}, "notes_on_the_results": {"notes": ["Without the coupling, neither edge is a threefold level that lies clear of the other bands, so no split-off energy is given.", "The remaining notes are on the crystal's structure and ground state.", "Without spin–orbit coupling, a wide gap in r²SCAN of an oxide of Bi is typically within about 10% of the measured edge of absorption."]}, "run_times": {"this_property": ["r²SCAN+SOC single point with band energies (22 atoms, 3×3×3 k-mesh, with a search for the band edges over many further k-points): 16 s on 16 vCPUs (AMD EPYC)."]}}